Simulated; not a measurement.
{"formula": "CaSi2B2O8", "space_group": "Pnma", "property": "Bader charges", "method": {"name": "r²SCAN, with Bader's analysis of the density", "program": "our DFT code", "known_error": "In our tests on over 100 crystals, our DFT code's and VASP's mean charges of an element differed by 0.01 e in the median, and by about 0.3 e at most, in perchlorates, where our DFT code's match a calculation with all the electrons."}, "notes": ["Sites are numbered by element in the order of the structure's list, and are given only where an element's atoms differ by 0.05 e or more.", "A Bader charge is not an oxidation state: in a salt it's usually smaller, and in an alloy it also counts how the atoms share the space.", "Our own script averages the atoms' charges, and gives any maximum of the density on a bond between two like atoms of a non-metal or metalloid to those atoms.", "The remaining notes are on the crystal's structure and ground state.", "The gap in r²SCAN is typically 20 to 30% too narrow, by our tests."], "values": {"mean_charges_e": {"Ca": 1.69, "Si": 3.34, "B": 2.45, "O": -1.66}, "charges_of_unlike_sites_e": {"O1": -1.63, "O2": -1.69, "O3": -1.66, "O4": -1.65, "O5": -1.66}, "mean_basin_volumes_Å3": {"Ca": 12.4, "Si": 2.7, "B": 1.1, "O": 14.5}}, "structure": {"cell": {"a": 8.038, "b": 7.734, "c": 8.773}, "sites": [["Ca", "4c", 0.1146, 0.25, 0.0769], ["Si", "8d", 0.0531, 0.0556, 0.6925], ["B", "8d", 0.2418, 0.0794, 0.4195], ["O", "4c", 0.3168, 0.25, 0.4288], ["O", "4c", 0.4859, 0.25, 0.8366], ["O", "8d", 0.1009, 0.0786, 0.3142], ["O", "8d", 0.126, 0.0423, 0.865], ["O", "8d", 0.1935, 0.0035, 0.5681]], "relaxed_in": "r²SCAN", "starting_structure": "a measured one from the Crystallography Open Database"}, "ground_state": {"method": "r²SCAN", "program": "our DFT code", "energy_above_hull_meV_per_atom": 0, "magnetic_order": "none"}, "run_times": {"this_property": ["Our DFT code, r²SCAN single point with Bader charges (52 atoms, 96 k-points): 31 s on 16 vCPUs (AMD EPYC)."]}}